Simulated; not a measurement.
{"formula": "Mg3ZnO4", "space_group": "P4/mmm", "property": "Seebeck coefficient against doping and temperature", "of": {"carriers": "holes"}, "method": {"name": "Boltzmann equation at a constant relaxation time, on r²SCAN's bands with spin–orbit coupling", "program": "The DFT code and BoltzTraP2 26.3.1", "known_error": "In our only tests with gaps over 1 eV in r²SCAN, on three oxides and TiCoSb, whose gaps reach 2.2 eV, it fell short of all 14 measured coefficients, typically by a third. Our checks add no k-points between the lines that a note describes, so a value can occasionally be off by several times what they show, above all where many bands cross near an edge, as in a supercell."}, "notes": ["Each mass is that of one parabolic band with as many holes and the same conductivity or Seebeck coefficient.", "While one sign of carrier conducts, the coefficient depends on how the relaxation time changes with energy, and not on its length. The second set of values has scattering in proportion to the density of states, which in doped crystals missed measurements by more, nearly always falling short, and sometimes had the wrong sign.", "The highest power factor is sought among the dopings of 10¹⁷ to 10²¹ per cm³ that give the coefficient the carriers' own sign, and leave the Fermi level within 0.5 eV of the gap.", "Doping only moves the Fermi level in the static crystal's bands, which is crude at 10²¹ per cm³. Phonon drag and polarons are left out, and whether the crystal can be so doped or so heated isn't calculated.", "The remaining notes are on the crystal's structure and ground state.", "The gap in r²SCAN is typically 20 to 30% too narrow, by our tests."], "caution": "Some of these results are doubtful; see the notes after them.", "values": {"net_doping_per_cm3": [1e+18, 1e+19, 1e+20, 1e+21], "seebeck_coefficient_microvolt_per_K": {"300 K": [608, 410, 212, 44], "600 K": [667, 469, 271, 82], "900 K": [702, 504, 306, 114]}, "seebeck_coefficient_with_scattering_by_density_of_states_microvolt_per_K": {"300 K": [604, 406, 208, 37], "600 K": [659, 460, 262, 67], "900 K": [686, 488, 289, 87]}, "seebeck_coefficient_by_axis_microvolt_per_K": {"a": {"300 K": [608, 410, 212, 44], "600 K": [667, 469, 270, 82], "900 K": [702, 504, 305, 113]}, "c": {"300 K": [null, null, 341, 227], "600 K": [1135, 936, 732, 465], "900 K": [1154, 954, 750, 486]}}, "conductivity_over_relaxation_time_1e18_per_ohm_m_s": {"300 K": [0.032, 0.32, 3.2, 30], "600 K": [0.031, 0.31, 3.1, 28], "900 K": [0.029, 0.29, 2.9, 26]}, "conductivity_over_relaxation_time_by_axis_1e18_per_ohm_m_s": {"a": {"300 K": [0.048, 0.48, 4.8, 44], "600 K": [0.047, 0.46, 4.6, 42], "900 K": [0.044, 0.44, 4.3, 39]}, "c": {"300 K": [null, null, 9.1e-05, 0.0061], "600 K": [8.1e-06, 8.2e-05, 0.00093, 0.039], "900 K": [7.2e-05, 0.00073, 0.0079, 0.19]}}, "fermi_level_below_the_valence_band_top_eV": {"300 K": [-0.13, -0.07, 0.0, 0.15], "600 K": [-0.3, -0.18, -0.05, 0.15], "900 K": [-0.48, -0.3, -0.12, 0.13]}, "conductivity_mass_in_electron_masses": {"300 K": [0.87, 0.87, 0.88, 0.95], "600 K": [0.91, 0.91, 0.91, 1.0], "900 K": [0.97, 0.97, 0.97, 1.1]}, "seebeck_mass_in_electron_masses": {"300 K": [2.4, 2.4, 2.3, 1.5], "600 K": [1.9, 1.9, 1.9, 1.4], "900 K": [1.7, 1.7, 1.6, 1.4]}, "highest_power_factor_over_relaxation_time_1e10_W_per_m_K2_s": {"300 K": 15, "600 K": 28, "900 K": 40}, "doping_at_that_power_factor_per_cm3": {"300 K": 2e+20, "600 K": 3e+20, "900 K": 5e+20}, "seebeck_coefficient_at_that_power_factor_microvolt_per_K": {"300 K": 170, "600 K": 172, "900 K": 175}, "gap_of_these_bands_eV": 3.37}, "structure": {"cell": {"a": 2.987, "c": 8.439}, "sites": [["Mg", "1a", 0, 0, 0], ["Mg", "2h", 0.5, 0.5, 0.2505], ["Zn", "1b", 0, 0, 0.5], ["O", "1c", 0.5, 0.5, 0], ["O", "1d", 0.5, 0.5, 0.5], ["O", "2g", 0, 0, 0.2476]], "relaxed_in": "r²SCAN", "starting_structure": "a calculated one from the Alexandria database"}, "ground_state": {"method": "r²SCAN", "program": "dft", "energy_above_hull_meV_per_atom": 24, "magnetic_order": "none"}, "notes_on_the_results": {"notes": ["The bands have a gap of 3.37 eV, against a gap of 3.37 eV without spin–orbit coupling.", "Within 0.3 eV of their top, the valence bands have maxima at X (2 valleys). Valleys with a barrier of under 15 meV between them count as one. Where two bands cross, the interpolation can make the crossing look like a valley.", "The sums count the calculated bands' states within 1.2 eV of the band edges, with BoltzTraP2's limit on the Fermi function's argument (fd._FD_XMAX) set to 60. For the second set, our script finds the mean squared velocity at each energy in bins of 0.005 meV, on up to eight randomly shifted k-meshes.", "BoltzTraP2 interpolated the bands from 404 k-points that symmetry leaves distinct, and misses further points near the edges by about 1 meV. The crystal's lattice planes lie up to 8.4 Å apart, so each k-point near a band edge was put on a line of 12 across the zone, at right angles to those planes. As a check, the sums were repeated with lines of half as many, and with a Fourier series that is smoother from one line to the next, each time with other random shifts. That changes the given tables of Seebeck coefficients and conductivities by 5% or less, with a coefficient's size taken as at least 86 μV/K and at most 500. Any that it changes by over 5%, or doesn't give, is null, as is an axis's coefficient wherever its conductivity is. So is any mass or power factor that rests on one, or itself changes by over 10%, or whose best doping isn't settled.", "The values without an axis are for grains of all orientations side by side. It can conduct under 5% as well along c as it does at best, so the coefficient there is of little use."]}, "run_times": {"this_property": ["r²SCAN+SOC single point with band energies, 3 runs (8 atoms, 128 k-points): from 7 s (bands at 60 k-points) to 8 s (bands at 101 k-points) on 16 vCPUs (AMD EPYC), summing to 22 s.", "r²SCAN+SOC single point with band energies (8 atoms, 128 k-points, bands at 192 k-points): 77 s on 4 vCPUs (Intel Xeon).", "BoltzTraP2, band interpolation and Boltzmann transport, 3 runs (8 atoms, 4 bands): from 14 s to 16 s (both of those: 404 irreducible k-points) on 4 vCPUs (AMD EPYC), summing to 45 s.", "BoltzTraP2, band interpolation and search for valleys (8 atoms, 4 bands, 218 irreducible k-points): 3 s on 4 vCPUs (Intel Xeon).", "Together these used 14 vCPU-minutes."]}}